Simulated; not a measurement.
{"series": "XPS lines: interstitial H beside site 125 in a stack of Si₀.₇₅Ge₀.₂₅ on Si(001), and in stacks of the same bonding, by the alloy's share of Ge", "what_changes": "the alloy's share of Ge. The atom with the hole differs too, as each member says", "about": "These values are gathered from the members' own records, and the series may have further members that aren't given here. A pair of members is compared in the methods that have both. The methods disagree on it if two put it in opposite orders, each by more than any stated margin, and it's otherwise too close to tell if one is within that margin. Signs are counted likewise. A percentage is null where the mean size is within the margin. Agreement between methods doesn't show that they're right.", "quantities": [{"quantity": "the change that the defect makes in an atom's Ge 2p binding energy, in eV, with the defect in charge −1", "methods_and_checks": [{"for": ["100%: interstitial H, 1.9 Å into the Si from interface 1: Ge113, 4.2 Å from the defect's centre, with bonds to two Ge and two Si"], "about": "XPS binding energies by ΔSCF in VASP 6.6.1, with plane waves to 420 eV and PAW potentials, in the screened hybrid HSE06, the meta-GGA r²SCAN and the GGA PBEsol, each self-consistent. A binding energy is the total energy with one core electron taken from one atom, less the ground state's, with the atoms held. The valence electrons relax about the hole. The hole is spherical and has no spin, and the other core electrons are frozen, so there are no multiplets, spin–orbit splittings, satellites or widths. The structures were relaxed beforehand in our DFT code's HSE06. The runs have the one k-point (¼, ¼, ¼). The electron leaves the cell, and the hole's periodic images are removed by this study's own solution of Komsa and Pasquarello's model, with the layers' calculated optical permittivities. That leaves a lone hole at its nearest interface, with the thick layer on each side going on for ever, and with any layer of under 8.5 Å between them as it is. No layer has free carriers. The defect has the lowest form that a search found near its site, from starts that were built by rule or proposed by learned potentials. It's named as it was built, and its bonds show what it became. Only a few of the added and near atoms have a hole. Most near ones were picked for a bond to an added atom or for the largest change of their potential in our DFT code, so they aren't typical. Each charge has the spin that a search for lower electronic states found in our DFT code, and keeps it with the hole. Of the charges that stayed at the defect, those given are up to three that HSE06 has lowest as the Fermi level crosses the gap of Ge, with the one at its top, and the neutral one of a bare O vacancy. None under −4 was tried, and those over +4 only for some impurities and added protons. The defect's own images are removed by that model too, with static permittivities, and its cell is lined up with the clean stack at the far atoms. Each binding energy is calculated as a difference from the same line in a gas. A shift uses no measured value. The valence edge of Ge is its bulk's, at the layer's middle in the clean stack, in each functional's own bands, and a crystal's includes spin–orbit coupling. Its distance from this cell's last filled level is our DFT code's, with r²SCAN's for PBEsol. A measurement from the Fermi level is higher by that level's height over the edge. Against measurements, this study's HSE06 values (r²SCAN's at metals) were off on average by 0.32 eV (28.4%) in 55 shifts of atoms at interfaces or defects (with the right sign in 50 of the 51 of 0.3 eV or more), 0.33 eV (12.1%) in 16 shifts between layers (with the right sign in 16 of the 16 of 0.3 eV or more) and 0.42 eV (42% of a typical shift of 1 eV) in 38 lines counted from another element's or from a metal's Fermi level. Our marks are 25% with nine right signs in ten for each of the first two groups, and 0.5 eV for the third. By those, the first misses. Without GeO₂'s values, whose miss led us to change Ge's PAW file, the first group was 0.29 eV (26.6%) off, and the first misses. 49 more measured values have no calculated one. A measured peak's assignment to a bonding is itself often inferred, and some were measured on another shell, as Ga's and Ge's 3d. Of the shifts in the first two groups, Ge's 5 were 0.70 eV (39%) off, too small. As a test of the frozen core, HSE06's shifts between gas molecules were set against all-electron ΔSCF in PySCF: Ge 2p was, on average over 4 shifts, 0.04 eV (1%) too large. Each value is one atom's, in one small model, and atoms of one bonding differ by a few tenths of an eV in a glass. The core is frozen but for the hole."}, {"for": ["50%: interstitial H, 0.5 Å into the Si from interface 1: Ge116, 4.4 Å from the defect's centre, with bonds to two Ge and two Si"], "about": "XPS binding energies by ΔSCF in VASP 6.6.1, with plane waves to 420 eV and PAW potentials, in the screened hybrid HSE06, the meta-GGA r²SCAN and the GGA PBEsol, each self-consistent. A binding energy is the total energy with one core electron taken from one atom, less the ground state's, with the atoms held. The valence electrons relax about the hole. The hole is spherical and has no spin, and the other core electrons are frozen, so there are no multiplets, spin–orbit splittings, satellites or widths. The structures were relaxed beforehand in our DFT code's HSE06. The runs have the one k-point (¼, ¼, ¼). The electron leaves the cell, and the hole's periodic images are removed by this study's own solution of Komsa and Pasquarello's model, with the layers' calculated optical permittivities. That leaves a lone hole at its nearest interface, with the thick layer on each side going on for ever, and with any layer of under 8.5 Å between them as it is. No layer has free carriers. The defect has the lowest form that a search found near its site, from starts that were built by rule or proposed by learned potentials. It's named as it was built, and its bonds show what it became. Only a few of the added and near atoms have a hole. Most near ones were picked for a bond to an added atom or for the largest change of their potential in our DFT code, so they aren't typical. Each charge has the spin that a search for lower electronic states found in our DFT code, and keeps it with the hole. Of the charges that stayed at the defect, those given are up to three that HSE06 has lowest as the Fermi level crosses the gap of Si₀.₅Ge₀.₅, with the one at its top, and the neutral one of a bare O vacancy. None under −4 was tried, and those over +4 only for some impurities and added protons. The defect's own images are removed by that model too, with static permittivities, and its cell is lined up with the clean stack at the far atoms. Each binding energy is calculated as a difference from the same line in a gas. A shift uses no measured value. The valence edge of Si₀.₅Ge₀.₅ is its bulk's, at the layer's middle in the clean stack, in each functional's own bands, and a crystal's includes spin–orbit coupling. Its distance from this cell's last filled level is our DFT code's, with r²SCAN's for PBEsol. A measurement from the Fermi level is higher by that level's height over the edge. Against measurements, this study's HSE06 values (r²SCAN's at metals) were off on average by 0.32 eV (28.4%) in 55 shifts of atoms at interfaces or defects (with the right sign in 50 of the 51 of 0.3 eV or more), 0.33 eV (12.1%) in 16 shifts between layers (with the right sign in 16 of the 16 of 0.3 eV or more) and 0.42 eV (42% of a typical shift of 1 eV) in 38 lines counted from another element's or from a metal's Fermi level. Our marks are 25% with nine right signs in ten for each of the first two groups, and 0.5 eV for the third. By those, the first misses. Without GeO₂'s values, whose miss led us to change Ge's PAW file, the first group was 0.29 eV (26.6%) off, and the first misses. 49 more measured values have no calculated one. A measured peak's assignment to a bonding is itself often inferred, and some were measured on another shell, as Ga's and Ge's 3d. Of the shifts in the first two groups, Ge's 5 were 0.70 eV (39%) off, too small. As a test of the frozen core, HSE06's shifts between gas molecules were set against all-electron ΔSCF in PySCF: Ge 2p was, on average over 4 shifts, 0.04 eV (1%) too large. Each value is one atom's, in one small model, and atoms of one bonding differ by a few tenths of an eV in a glass. The core is frozen but for the hole."}], "members": [{"member": "100%: interstitial H, 1.9 Å into the Si from interface 1: Ge113, 4.2 Å from the defect's centre, with bonds to two Ge and two Si", "HSE06": -0.67, "r²SCAN": -0.64, "PBEsol": -0.55}, {"member": "50%: interstitial H, 0.5 Å into the Si from interface 1: Ge116, 4.4 Å from the defect's centre, with bonds to two Ge and two Si", "HSE06": -0.24, "r²SCAN": -0.22, "PBEsol": -0.19}], "agreement": {"margin": 0.1, "all methods": {"on_each_member's_sign": {"agree": 2, "disagree": 0}, "on_each_pair's_order": {"agree": 1, "disagree": 0}}, "r²SCAN against HSE06": {"on_each_member's_sign": {"agree": 2, "disagree": 0}, "on_each_pair's_order": {"agree": 1, "disagree": 0}, "mean_difference": 0.025, "mean_absolute_difference_as_percent_of_the_mean_size": 5.5, "mean_absolute_difference_in_changes_between_members_as_percent_of_their_mean_size": 2.3}, "PBEsol against HSE06": {"on_each_member's_sign": {"agree": 2, "disagree": 0}, "on_each_pair's_order": {"agree": 1, "disagree": 0}, "mean_difference": 0.085, "mean_absolute_difference_as_percent_of_the_mean_size": 18.7, "mean_absolute_difference_in_changes_between_members_as_percent_of_their_mean_size": 16.3}}}, {"quantity": "the change that the defect makes in an atom's Si 2p binding energy, in eV, with the defect in charge −1", "methods_and_checks": [{"for": ["100%: interstitial H, 1.9 Å into the Si from interface 1: Si126, bonded to the added H, with bonds to two Ge, two Si and one H"], "about": "XPS binding energies by ΔSCF in VASP 6.6.1, with plane waves to 420 eV and PAW potentials, in the screened hybrid HSE06, the meta-GGA r²SCAN and the GGA PBEsol, each self-consistent. A binding energy is the total energy with one core electron taken from one atom, less the ground state's, with the atoms held. The valence electrons relax about the hole. The hole is spherical and has no spin, and the other core electrons are frozen, so there are no multiplets, spin–orbit splittings, satellites or widths. The structures were relaxed beforehand in our DFT code's HSE06. The runs have the one k-point (¼, ¼, ¼). The electron leaves the cell, and the hole's periodic images are removed by this study's own solution of Komsa and Pasquarello's model, with the layers' calculated optical permittivities. That leaves a lone hole at its nearest interface, with the thick layer on each side going on for ever, and with any layer of under 8.5 Å between them as it is. No layer has free carriers. The defect has the lowest form that a search found near its site, from starts that were built by rule or proposed by learned potentials. It's named as it was built, and its bonds show what it became. Only a few of the added and near atoms have a hole. Most near ones were picked for a bond to an added atom or for the largest change of their potential in our DFT code, so they aren't typical. Each charge has the spin that a search for lower electronic states found in our DFT code, and keeps it with the hole. Of the charges that stayed at the defect, those given are up to three that HSE06 has lowest as the Fermi level crosses the gap of Ge, with the one at its top, and the neutral one of a bare O vacancy. None under −4 was tried, and those over +4 only for some impurities and added protons. The defect's own images are removed by that model too, with static permittivities, and its cell is lined up with the clean stack at the far atoms. Each binding energy is calculated as a difference from the same line in a gas, and put on an absolute scale by the measured Si 2p at 107.3 eV in SiH₄ (as given in Ozaki, arXiv:1607.05544, 2016). A shift uses no measured value. The valence edge of Ge is its bulk's, at the layer's middle in the clean stack, in each functional's own bands, and a crystal's includes spin–orbit coupling. Its distance from this cell's last filled level is our DFT code's, with r²SCAN's for PBEsol. A measurement from the Fermi level is higher by that level's height over the edge. Against measurements, this study's HSE06 values (r²SCAN's at metals) were off on average by 0.32 eV (28.4%) in 55 shifts of atoms at interfaces or defects (with the right sign in 50 of the 51 of 0.3 eV or more), 0.33 eV (12.1%) in 16 shifts between layers (with the right sign in 16 of the 16 of 0.3 eV or more) and 0.42 eV (42% of a typical shift of 1 eV) in 38 lines counted from another element's or from a metal's Fermi level. Our marks are 25% with nine right signs in ten for each of the first two groups, and 0.5 eV for the third. By those, the first misses. Without GeO₂'s values, whose miss led us to change Ge's PAW file, the first group was 0.29 eV (26.6%) off, and the first misses. 49 more measured values have no calculated one. A measured peak's assignment to a bonding is itself often inferred, and some were measured on another shell, as Ga's and Ge's 3d. Of the shifts in the first two groups, Si's 36 were 0.20 eV (10.8%) off. As a test of the frozen core, HSE06's shifts between gas molecules were set against all-electron ΔSCF in PySCF: Si 2p was, on average over 5 shifts, 0.26 eV (12%) too large. Each value is one atom's, in one small model, and atoms of one bonding differ by a few tenths of an eV in a glass. The core is frozen but for the hole."}, {"for": ["25%: interstitial H, 1.9 Å into the Si from interface 1: Si125, 2.5 Å from the defect's centre, with bonds to four Si", "25%: interstitial H, 1.9 Å into the Si from interface 1: Si126, bonded to the added H, with bonds to four Si and one H", "25%: interstitial H, 1.9 Å into the Si from interface 1: Si140, 2.9 Å from the defect's centre, with bonds to four Si"], "about": "XPS binding energies by ΔSCF in VASP 6.6.1, with plane waves to 420 eV and PAW potentials, in the screened hybrid HSE06, the meta-GGA r²SCAN and the GGA PBEsol, each self-consistent. A binding energy is the total energy with one core electron taken from one atom, less the ground state's, with the atoms held. The valence electrons relax about the hole. The hole is spherical and has no spin, and the other core electrons are frozen, so there are no multiplets, spin–orbit splittings, satellites or widths. The structures were relaxed beforehand in our DFT code's HSE06. The runs have the one k-point (¼, ¼, ¼). The electron leaves the cell, and the hole's periodic images are removed by this study's own solution of Komsa and Pasquarello's model, with the layers' calculated optical permittivities. That leaves a lone hole at its nearest interface, with the thick layer on each side going on for ever, and with any layer of under 8.5 Å between them as it is. No layer has free carriers. The defect has the lowest form that a search found near its site, from starts that were built by rule or proposed by learned potentials. It's named as it was built, and its bonds show what it became. Only a few of the added and near atoms have a hole. Most near ones were picked for a bond to an added atom or for the largest change of their potential in our DFT code, so they aren't typical. Each charge has the spin that a search for lower electronic states found in our DFT code, and keeps it with the hole. Of the charges that stayed at the defect, those given are up to three that HSE06 has lowest as the Fermi level crosses the gap of Si₀.₇₅Ge₀.₂₅, with the one at its top, and the neutral one of a bare O vacancy. None under −4 was tried, and those over +4 only for some impurities and added protons. The defect's own images are removed by that model too, with static permittivities, and its cell is lined up with the clean stack at the far atoms. Each binding energy is calculated as a difference from the same line in a gas, and put on an absolute scale by the measured Si 2p at 107.3 eV in SiH₄ (as given in Ozaki, arXiv:1607.05544, 2016). A shift uses no measured value. The valence edge of Si₀.₇₅Ge₀.₂₅ is its bulk's, at the layer's middle in the clean stack, in each functional's own bands, and a crystal's includes spin–orbit coupling. Its distance from this cell's last filled level is our DFT code's, with r²SCAN's for PBEsol. A measurement from the Fermi level is higher by that level's height over the edge. Against measurements, this study's HSE06 values (r²SCAN's at metals) were off on average by 0.32 eV (28.4%) in 55 shifts of atoms at interfaces or defects (with the right sign in 50 of the 51 of 0.3 eV or more), 0.33 eV (12.1%) in 16 shifts between layers (with the right sign in 16 of the 16 of 0.3 eV or more) and 0.42 eV (42% of a typical shift of 1 eV) in 38 lines counted from another element's or from a metal's Fermi level. Our marks are 25% with nine right signs in ten for each of the first two groups, and 0.5 eV for the third. By those, the first misses. Without GeO₂'s values, whose miss led us to change Ge's PAW file, the first group was 0.29 eV (26.6%) off, and the first misses. 49 more measured values have no calculated one. A measured peak's assignment to a bonding is itself often inferred, and some were measured on another shell, as Ga's and Ge's 3d. Of the shifts in the first two groups, Si's 36 were 0.20 eV (10.8%) off. As a test of the frozen core, HSE06's shifts between gas molecules were set against all-electron ΔSCF in PySCF: Si 2p was, on average over 5 shifts, 0.26 eV (12%) too large. Each value is one atom's, in one small model, and atoms of one bonding differ by a few tenths of an eV in a glass. The core is frozen but for the hole."}, {"for": ["50%: interstitial H, 0.5 Å into the Si from interface 1: Si115, bonded to the added H, with bonds to three Si, one Ge and one H", "50%: interstitial H, 0.5 Å into the Si from interface 1: Si125, 2.6 Å from the defect's centre, with bonds to three Si and one Ge"], "about": "XPS binding energies by ΔSCF in VASP 6.6.1, with plane waves to 420 eV and PAW potentials, in the screened hybrid HSE06, the meta-GGA r²SCAN and the GGA PBEsol, each self-consistent. A binding energy is the total energy with one core electron taken from one atom, less the ground state's, with the atoms held. The valence electrons relax about the hole. The hole is spherical and has no spin, and the other core electrons are frozen, so there are no multiplets, spin–orbit splittings, satellites or widths. The structures were relaxed beforehand in our DFT code's HSE06. The runs have the one k-point (¼, ¼, ¼). The electron leaves the cell, and the hole's periodic images are removed by this study's own solution of Komsa and Pasquarello's model, with the layers' calculated optical permittivities. That leaves a lone hole at its nearest interface, with the thick layer on each side going on for ever, and with any layer of under 8.5 Å between them as it is. No layer has free carriers. The defect has the lowest form that a search found near its site, from starts that were built by rule or proposed by learned potentials. It's named as it was built, and its bonds show what it became. Only a few of the added and near atoms have a hole. Most near ones were picked for a bond to an added atom or for the largest change of their potential in our DFT code, so they aren't typical. Each charge has the spin that a search for lower electronic states found in our DFT code, and keeps it with the hole. Of the charges that stayed at the defect, those given are up to three that HSE06 has lowest as the Fermi level crosses the gap of Si₀.₅Ge₀.₅, with the one at its top, and the neutral one of a bare O vacancy. None under −4 was tried, and those over +4 only for some impurities and added protons. The defect's own images are removed by that model too, with static permittivities, and its cell is lined up with the clean stack at the far atoms. Each binding energy is calculated as a difference from the same line in a gas, and put on an absolute scale by the measured Si 2p at 107.3 eV in SiH₄ (as given in Ozaki, arXiv:1607.05544, 2016). A shift uses no measured value. The valence edge of Si₀.₅Ge₀.₅ is its bulk's, at the layer's middle in the clean stack, in each functional's own bands, and a crystal's includes spin–orbit coupling. Its distance from this cell's last filled level is our DFT code's, with r²SCAN's for PBEsol. A measurement from the Fermi level is higher by that level's height over the edge. Against measurements, this study's HSE06 values (r²SCAN's at metals) were off on average by 0.32 eV (28.4%) in 55 shifts of atoms at interfaces or defects (with the right sign in 50 of the 51 of 0.3 eV or more), 0.33 eV (12.1%) in 16 shifts between layers (with the right sign in 16 of the 16 of 0.3 eV or more) and 0.42 eV (42% of a typical shift of 1 eV) in 38 lines counted from another element's or from a metal's Fermi level. Our marks are 25% with nine right signs in ten for each of the first two groups, and 0.5 eV for the third. By those, the first misses. Without GeO₂'s values, whose miss led us to change Ge's PAW file, the first group was 0.29 eV (26.6%) off, and the first misses. 49 more measured values have no calculated one. A measured peak's assignment to a bonding is itself often inferred, and some were measured on another shell, as Ga's and Ge's 3d. Of the shifts in the first two groups, Si's 36 were 0.20 eV (10.8%) off. As a test of the frozen core, HSE06's shifts between gas molecules were set against all-electron ΔSCF in PySCF: Si 2p was, on average over 5 shifts, 0.26 eV (12%) too large. Each value is one atom's, in one small model, and atoms of one bonding differ by a few tenths of an eV in a glass. The core is frozen but for the hole."}], "members": [{"member": "100%: interstitial H, 1.9 Å into the Si from interface 1: Si126, bonded to the added H, with bonds to two Ge, two Si and one H", "HSE06": -0.41, "r²SCAN": -0.41, "PBEsol": -0.37}, {"member": "25%: interstitial H, 1.9 Å into the Si from interface 1: Si125, 2.5 Å from the defect's centre, with bonds to four Si", "HSE06": -0.36, "r²SCAN": -0.36, "PBEsol": -0.3}, {"member": "25%: interstitial H, 1.9 Å into the Si from interface 1: Si126, bonded to the added H, with bonds to four Si and one H", "HSE06": -0.43, "r²SCAN": -0.41, "PBEsol": -0.37}, {"member": "25%: interstitial H, 1.9 Å into the Si from interface 1: Si140, 2.9 Å from the defect's centre, with bonds to four Si", "HSE06": -0.3, "r²SCAN": -0.28, "PBEsol": -0.24}, {"member": "50%: interstitial H, 0.5 Å into the Si from interface 1: Si115, bonded to the added H, with bonds to three Si, one Ge and one H", "HSE06": -0.44, "r²SCAN": -0.44, "PBEsol": -0.4}, {"member": "50%: interstitial H, 0.5 Å into the Si from interface 1: Si125, 2.6 Å from the defect's centre, with bonds to three Si and one Ge", "HSE06": -0.51, "r²SCAN": -0.49, "PBEsol": -0.41}], "agreement": {"margin": 0.1, "all methods": {"on_each_member's_sign": {"agree": 6, "disagree": 0}, "on_each_pair's_order": {"agree": 5, "disagree": 0, "too_close_to_tell": 10}}, "r²SCAN against HSE06": {"on_each_member's_sign": {"agree": 6, "disagree": 0}, "on_each_pair's_order": {"agree": 5, "disagree": 0, "too_close_to_tell": 10}, "mean_difference": 0.01, "mean_absolute_difference_as_percent_of_the_mean_size": 2.4, "mean_absolute_difference_in_changes_between_members_as_percent_of_their_mean_size": null}, "PBEsol against HSE06": {"on_each_member's_sign": {"agree": 6, "disagree": 0}, "on_each_pair's_order": {"agree": 5, "disagree": 0, "too_close_to_tell": 10}, "mean_difference": 0.06, "mean_absolute_difference_as_percent_of_the_mean_size": 14.7, "mean_absolute_difference_in_changes_between_members_as_percent_of_their_mean_size": null}}}, {"quantity": "the change that the defect makes in an atom's Si 2p binding energy, in eV, with the defect in charge +1", "methods_and_checks": [{"for": ["25%: interstitial H, 1.3 Å into the Si from interface 1: Si126, 4.1 Å from the defect's centre, with bonds to four Si"], "about": "XPS binding energies by ΔSCF in VASP 6.6.1, with plane waves to 420 eV and PAW potentials, in the screened hybrid HSE06, the meta-GGA r²SCAN and the GGA PBEsol, each self-consistent. A binding energy is the total energy with one core electron taken from one atom, less the ground state's, with the atoms held. The valence electrons relax about the hole. The hole is spherical and has no spin, and the other core electrons are frozen, so there are no multiplets, spin–orbit splittings, satellites or widths. The structures were relaxed beforehand in our DFT code's HSE06. The runs have the one k-point (¼, ¼, ¼). The electron leaves the cell, and the hole's periodic images are removed by this study's own solution of Komsa and Pasquarello's model, with the layers' calculated optical permittivities. That leaves a lone hole at its nearest interface, with the thick layer on each side going on for ever, and with any layer of under 8.5 Å between them as it is. No layer has free carriers. The defect has the lowest form that a search found near its site, from starts that were built by rule or proposed by learned potentials. It's named as it was built, and its bonds show what it became. Only a few of the added and near atoms have a hole. Most near ones were picked for a bond to an added atom or for the largest change of their potential in our DFT code, so they aren't typical. Each charge has the spin that a search for lower electronic states found in our DFT code, and keeps it with the hole. Of the charges that stayed at the defect, those given are up to three that HSE06 has lowest as the Fermi level crosses the gap of Si₀.₇₅Ge₀.₂₅, with the one at its top, and the neutral one of a bare O vacancy. None under −4 was tried, and those over +4 only for some impurities and added protons. The defect's own images are removed by that model too, with static permittivities, and its cell is lined up with the clean stack at the far atoms. Each binding energy is calculated as a difference from the same line in a gas, and put on an absolute scale by the measured Si 2p at 107.3 eV in SiH₄ (as given in Ozaki, arXiv:1607.05544, 2016). A shift uses no measured value. The valence edge of Si₀.₇₅Ge₀.₂₅ is its bulk's, at the layer's middle in the clean stack, in each functional's own bands, and a crystal's includes spin–orbit coupling. Its distance from this cell's last filled level is our DFT code's, with r²SCAN's for PBEsol. A measurement from the Fermi level is higher by that level's height over the edge. Against measurements, this study's HSE06 values (r²SCAN's at metals) were off on average by 0.32 eV (28.4%) in 55 shifts of atoms at interfaces or defects (with the right sign in 50 of the 51 of 0.3 eV or more), 0.33 eV (12.1%) in 16 shifts between layers (with the right sign in 16 of the 16 of 0.3 eV or more) and 0.42 eV (42% of a typical shift of 1 eV) in 38 lines counted from another element's or from a metal's Fermi level. Our marks are 25% with nine right signs in ten for each of the first two groups, and 0.5 eV for the third. By those, the first misses. Without GeO₂'s values, whose miss led us to change Ge's PAW file, the first group was 0.29 eV (26.6%) off, and the first misses. 49 more measured values have no calculated one. A measured peak's assignment to a bonding is itself often inferred, and some were measured on another shell, as Ga's and Ge's 3d. Of the shifts in the first two groups, Si's 36 were 0.20 eV (10.8%) off. As a test of the frozen core, HSE06's shifts between gas molecules were set against all-electron ΔSCF in PySCF: Si 2p was, on average over 5 shifts, 0.26 eV (12%) too large. Each value is one atom's, in one small model, and atoms of one bonding differ by a few tenths of an eV in a glass. The core is frozen but for the hole."}, {"for": ["50%: interstitial H, at interface 1: Si115, 3.0 Å from the defect's centre, with bonds to three Si and one Ge", "50%: interstitial H, at interface 1: Si125, bonded to the added H, with bonds to three Si and one H"], "about": "XPS binding energies by ΔSCF in VASP 6.6.1, with plane waves to 420 eV and PAW potentials, in the screened hybrid HSE06, the meta-GGA r²SCAN and the GGA PBEsol, each self-consistent. A binding energy is the total energy with one core electron taken from one atom, less the ground state's, with the atoms held. The valence electrons relax about the hole. The hole is spherical and has no spin, and the other core electrons are frozen, so there are no multiplets, spin–orbit splittings, satellites or widths. The structures were relaxed beforehand in our DFT code's HSE06. The runs have the one k-point (¼, ¼, ¼). The electron leaves the cell, and the hole's periodic images are removed by this study's own solution of Komsa and Pasquarello's model, with the layers' calculated optical permittivities. That leaves a lone hole at its nearest interface, with the thick layer on each side going on for ever, and with any layer of under 8.5 Å between them as it is. No layer has free carriers. The defect has the lowest form that a search found near its site, from starts that were built by rule or proposed by learned potentials. It's named as it was built, and its bonds show what it became. Only a few of the added and near atoms have a hole. Most near ones were picked for a bond to an added atom or for the largest change of their potential in our DFT code, so they aren't typical. Each charge has the spin that a search for lower electronic states found in our DFT code, and keeps it with the hole. Of the charges that stayed at the defect, those given are up to three that HSE06 has lowest as the Fermi level crosses the gap of Si₀.₅Ge₀.₅, with the one at its top, and the neutral one of a bare O vacancy. None under −4 was tried, and those over +4 only for some impurities and added protons. The defect's own images are removed by that model too, with static permittivities, and its cell is lined up with the clean stack at the far atoms. Each binding energy is calculated as a difference from the same line in a gas, and put on an absolute scale by the measured Si 2p at 107.3 eV in SiH₄ (as given in Ozaki, arXiv:1607.05544, 2016). A shift uses no measured value. The valence edge of Si₀.₅Ge₀.₅ is its bulk's, at the layer's middle in the clean stack, in each functional's own bands, and a crystal's includes spin–orbit coupling. Its distance from this cell's last filled level is our DFT code's, with r²SCAN's for PBEsol. A measurement from the Fermi level is higher by that level's height over the edge. Against measurements, this study's HSE06 values (r²SCAN's at metals) were off on average by 0.32 eV (28.4%) in 55 shifts of atoms at interfaces or defects (with the right sign in 50 of the 51 of 0.3 eV or more), 0.33 eV (12.1%) in 16 shifts between layers (with the right sign in 16 of the 16 of 0.3 eV or more) and 0.42 eV (42% of a typical shift of 1 eV) in 38 lines counted from another element's or from a metal's Fermi level. Our marks are 25% with nine right signs in ten for each of the first two groups, and 0.5 eV for the third. By those, the first misses. Without GeO₂'s values, whose miss led us to change Ge's PAW file, the first group was 0.29 eV (26.6%) off, and the first misses. 49 more measured values have no calculated one. A measured peak's assignment to a bonding is itself often inferred, and some were measured on another shell, as Ga's and Ge's 3d. Of the shifts in the first two groups, Si's 36 were 0.20 eV (10.8%) off. As a test of the frozen core, HSE06's shifts between gas molecules were set against all-electron ΔSCF in PySCF: Si 2p was, on average over 5 shifts, 0.26 eV (12%) too large. Each value is one atom's, in one small model, and atoms of one bonding differ by a few tenths of an eV in a glass. The core is frozen but for the hole."}], "members": [{"member": "25%: interstitial H, 1.3 Å into the Si from interface 1: Si126, 4.1 Å from the defect's centre, with bonds to four Si", "HSE06": 0.29, "r²SCAN": 0.28, "PBEsol": 0.24}, {"member": "50%: interstitial H, at interface 1: Si115, 3.0 Å from the defect's centre, with bonds to three Si and one Ge", "HSE06": 0.34, "r²SCAN": 0.32, "PBEsol": 0.28}, {"member": "50%: interstitial H, at interface 1: Si125, bonded to the added H, with bonds to three Si and one H", "HSE06": 0.85}], "agreement": {"margin": 0.1, "all methods": {"on_each_member's_sign": {"agree": 2, "disagree": 0}, "on_each_pair's_order": {"agree": 0, "disagree": 0, "too_close_to_tell": 1}}, "r²SCAN against HSE06": {"on_each_member's_sign": {"agree": 2, "disagree": 0}, "on_each_pair's_order": {"agree": 0, "disagree": 0, "too_close_to_tell": 1}, "mean_difference": -0.015, "mean_absolute_difference_as_percent_of_the_mean_size": 4.8, "mean_absolute_difference_in_changes_between_members_as_percent_of_their_mean_size": null}, "PBEsol against HSE06": {"on_each_member's_sign": {"agree": 2, "disagree": 0}, "on_each_pair's_order": {"agree": 0, "disagree": 0, "too_close_to_tell": 1}, "mean_difference": -0.055, "mean_absolute_difference_as_percent_of_the_mean_size": 17.5, "mean_absolute_difference_in_changes_between_members_as_percent_of_their_mean_size": null}}}]}